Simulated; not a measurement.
{"formula": "HfNiAuAl", "space_group": "P-3m1", "property": "relaxed structure and formation energy", "method": {"name": "r²SCAN", "program": "our DFT code", "known_error": "On alloys and other crystals with few anions or none in our tests, it missed measured formation enthalpies by 0.05 eV per atom and volumes by 1.5% on average. Its competing phases and elements may have used any of our builds. Put on one zero, their energies agreed within 0.13 meV per atom in nine of ten, but about one magnetic run in fifty ended in another state."}, "notes": ["A learned potential took the relaxation's first steps, and DFT finished it. No distortion of lower symmetry was looked for, except any that an order of spins or orbitals brings, so the crystal may be unstable against one.", "The values with spin–orbit coupling rest on a further run, with no atom moved. All the others leave it out. In our tests on six compounds, our DFT code and VASP differed by 0.01 eV per atom on average in the coupling's effect on the formation energy.", "The hull is built from a list of measured and predicted phases of these elements, in the same method. Most of those were relaxed by a learned potential and then loosely by DFT, which in a few left the potential's cell as it was.", "In our tests the cohesive energies of 22 transition metals missed by 0.4 eV per atom on average, and a compound carries its elements' errors in proportion.", "The states at the Fermi level are averaged over about 0.1 eV.", "A label such as Al1 counts that element's sites, in the structure's order.", "The formation energy is relative to hcp Hf, ferromagnetic fcc Ni, fcc Au and fcc Al.", "Our list of phases has no other structure of this formula, so none was compared."], "values": {"formation_energy_eV_per_atom": -0.612, "energy_above_hull_meV_per_atom": 34, "cohesive_energy_eV_per_atom": 5.12, "band_gap_eV": 0.0, "states_at_fermi_level_per_eV_per_atom": 0.43, "unenhanced_sommerfeld_coefficient_mJ_per_K2_per_mol_of_atoms": 1.02, "density_g_per_cm3": 11.79, "volume_Å3_per_atom": 16.24, "magnetic_order": "none", "formation_energy_with_spin_orbit_eV_per_atom": -0.636, "band_gap_with_spin_orbit_eV": 0.0, "states_at_fermi_level_with_spin_orbit_per_eV_per_atom": 0.44, "dimensions_of_bonding": 3, "is_polar": false, "nearest_neighbours_Å": {"Hf–Ni": 2.52, "Ni–Al": 2.53, "Au–Al": 2.59}, "neighbours": {"Hf": "4 Ni (1 at 2.52 and 3 at 2.75 Å), 4 Au (3 at 2.84 and 1 at 3.13 Å) and 6 Al (3 at 3.09 and 3 at 3.35 Å)", "Ni": "4 Hf (1 at 2.52 and 3 at 2.75 Å), 3 Al at 2.53 Å, 1 Au at 2.69 Å and 3 Ni at 2.76 Å", "Au": "3 Al at 2.59 Å, 1 Ni at 2.69 Å, 4 Hf (3 at 2.84 and 1 at 3.13 Å) and 3 Au at 2.98 Å", "Al1": "6 Ni at 2.53 Å and 6 Hf at 3.09 Å", "Al2": "6 Au at 2.59 Å and 6 Hf at 3.35 Å"}, "lowest_mixture_of_other_formulas": [{"formula": "Hf3NiAu2Al3", "space_group": "P-62m", "share_of_atoms": 0.281, "formation_energy_eV_per_atom": -0.669, "structure_is_from": "OQMD"}, {"formula": "HfAu2", "space_group": "I4/mmm", "share_of_atoms": 0.281, "formation_energy_eV_per_atom": -0.596, "structure_is_from": "the Materials Project"}, {"formula": "Ni2HfAl", "space_group": "P6_3/mmc", "share_of_atoms": 0.25, "formation_energy_eV_per_atom": -0.653, "structure_is_from": "Alexandria"}, {"formula": "NiAl", "space_group": "Pm-3m", "share_of_atoms": 0.188, "formation_energy_eV_per_atom": -0.676, "structure_is_from": "the Materials Project"}], "energy_above_that_mixture_meV_per_atom": 34}, "structure": {"cell": {"a": 4.239, "c": 8.347}, "sites": [["Hf", "2d", "1/3", "2/3", 0.2259], ["Ni", "2d", "1/3", "2/3", 0.9238], ["Au", "2d", "1/3", "2/3", 0.6015], ["Al", "1a", 0, 0, 0], ["Al", "1b", 0, 0, 0.5]], "relaxed_in": "r²SCAN", "before_relaxation": {"source": "a calculated one from the Open Quantum Materials Database", "space_group": "P-3m1", "cell": {"a": 4.272, "c": 8.371}, "sites": [["Hf", "2d", "1/3", "2/3", 0.2266], ["Ni", "2d", "1/3", "2/3", 0.9238], ["Au", "2d", "1/3", "2/3", 0.6019], ["Al", "1a", 0, 0, 0], ["Al", "1b", 0, 0, 0.5]]}}, "notes_on_the_results": {"notes": ["No lower state came from starting with parallel or opposed spins."]}, "run_times": {"relaxation_and_ground_state": ["The learned potential PET-OMat, first guess at the structure, which DFT may not use (8 atoms): 7 s on 4 vCPUs (AMD EPYC).", "Our DFT code, r²SCAN single point, 9 runs (8 atoms): from 8 s (375 k-points, light settings) to 21 s (375 k-points, spin-polarised, light settings) on 4 vCPUs (AMD EPYC), summing to 2.2 min.", "Our DFT code, r²SCAN single point, 4 runs (16 atoms, spin-polarised, light settings): from 12 s (225 k-points) to 31 s (288 k-points) on 16 vCPUs (AMD EPYC), summing to 85 s.", "Our DFT code, r²SCAN relaxation (8 atoms, 375 k-points, 5 steps): 9 s on 16 vCPUs (AMD EPYC).", "Our DFT code, r²SCAN single point with band energies (8 atoms, 405 k-points, bands at 212 k-points): 8 s on 16 vCPUs (AMD EPYC).", "Our DFT code, r²SCAN single point with density of states (8 atoms, 196 k-points, 1,568-point k-mesh for the density of states): 20 s on 4 vCPUs (AMD EPYC).", "Our DFT code, r²SCAN+SOC single point with density of states (8 atoms, 196 k-points, 1,568-point k-mesh for the density of states): 30 s on 16 vCPUs (AMD EPYC).", "Together these used 46 vCPU-minutes."]}}